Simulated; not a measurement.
{"series": "Single H atoms in oxygen vacancies in amorphous Ga–Zn oxide (Ga:Zn = 5:1)", "what_changes": "the site, named by the metals about the O that was taken out", "about": "These values are gathered from the members' own records, and the series may have further members that aren't given here. A pair of members is compared in the methods that have both. The methods disagree on it if two put it in opposite orders, each by more than any stated margin, and it's otherwise too close to tell if one is within that margin. Signs are counted likewise. A percentage is null where the mean size is within the margin. Agreement between methods doesn't show that they're right.", "quantities": [{"quantity": "the level (+1/−1) from the conduction edge, in eV", "methods_and_checks": ["Plane-wave PAW DFT, in periodic amorphous cells of about 72 metal atoms that a learned potential quenched and r²SCAN relaxed. r²SCAN found the structures, and the hybrids are single points there. DD-PBE0 has 1/ε∞ of exact exchange, and HISS is a double range-separated hybrid. \"HSE06, relaxed\" is no single point, but has each structure converged again in HSE06. At each charge DFT relaxed starting structures about the site, and for a full shell that stayed there a learned potential proposed more. The lowest form at the site was taken, which needn't be the lowest in the cell. Where hops were searched, it then settled, step by step, into any lower minimum that it reaches with its electrons kept, either over less than 0.2 eV or, if that minimum is no hop away, by a way no higher than its lowest hop. Values are for the settled form unless they say otherwise. Only forms with the H on metal were searched, and a hydroxyl beside trapped electrons may lie lower. Further electrons count as the defect's if a metal within 4.2 Å of the H has a good share of them, so their trap may be a new bond beside it. Some starts at −1 moved metals or an O by 1 to 3 Å to make room for one, and how fast such a form arises is unknown. The learned potential followed up only the first round of those starts, and only where that gave a new or lower form. A formation energy has the Fermi level at the conduction edge, counts O from ½O₂ and H from ½H₂ at rest, and has Kumagai and Oba's correction for a charge's images. A level (q/q′) is the Fermi level at which those charges tie. Levels are counted from the same method's conduction edge in the perfect cell, with its atoms at rest, so a negative one is in the gap and a positive one in the band. A site that has no such form, as one that traps nothing, has no value. From each method's conduction edge, 29 levels lay on average 0.57 eV higher in r²SCAN than in the RPA with G₀W₀'s edge, and 0.40 higher in HSE06 (19 and 14% of G₀W₀'s gap). DD-PBE0's and HISS's differed from the RPA's by 2 and 5% of it (root mean squares), though their gaps are 17% wider. In a larger sample r²SCAN's offset from the RPA was about 60% greater in Ga₂O₃ than in In-rich films, and HSE06's 35% (from seven and eight levels), so both probably understate a fall in levels with Ga. Shallow forms may ionise in a larger cell, and are commonest in films with little Ga. We found no measured thermodynamic level or formation energy of this defect in an amorphous film, so those and their trends with composition are unchecked. In crystalline ZnO, r²SCAN makes H on an O site a shallow donor, as is observed. Five of hydrogen's harmonic wavenumbers in crystalline ZnO and In₂O₃ were 5.3% from measured ones in r²SCAN (root mean square, with the stretches' anharmonicity taken out), which just misses our bar of 5%. This defect's two were 8% low and 5% high. HSE06's gap of amorphous InGaZnO₄ is 21% under measured ones, and DD-PBE0's and HISS's are 8 to 9% over."], "members": [{"member": "cell 1, site 136 (Ga3)", "r²SCAN": 0.39, "HSE06": 0.11, "DD-PBE0": -0.43, "HISS": -0.27, "HSE06, relaxed": 0.09}, {"member": "cell 1, site 151 (Ga2Zn2)", "r²SCAN": 0.23, "HSE06": -0.01, "DD-PBE0": -0.54, "HISS": -0.38, "HSE06, relaxed": -0.03}, {"member": "cell 1, site 154 (Ga2Zn)", "r²SCAN": 0.57, "HSE06": 0.29, "DD-PBE0": -0.22, "HISS": -0.02, "HSE06, relaxed": 0.27}, {"member": "cell 2, site 108 (Ga3)", "r²SCAN": -0.23, "HSE06": -0.49, "DD-PBE0": -1.02, "HISS": -0.82, "HSE06, relaxed": -0.52}, {"member": "cell 2, site 115 (Ga3)", "r²SCAN": 0.22, "HSE06": -0.02, "DD-PBE0": -0.54, "HISS": -0.32, "HSE06, relaxed": -0.05}, {"member": "cell 2, site 161 (Ga3)", "note": "Its defect led to a lower form of the cell.", "r²SCAN": 0.37, "HSE06": 0.11, "DD-PBE0": -0.41, "HISS": -0.23, "HSE06, relaxed": 0.09}, {"member": "cell 3, site 145 (Ga3)", "r²SCAN": 0.6, "HSE06": 0.37, "DD-PBE0": -0.16, "HISS": 0.02, "HSE06, relaxed": 0.35}, {"member": "cell 3, site 162 (Ga3)", "r²SCAN": 0.21, "HSE06": -0.07, "DD-PBE0": -0.62, "HISS": -0.49, "HSE06, relaxed": -0.11}, {"member": "cell 3, site 92 (Ga3)", "r²SCAN": 0.09, "HSE06": -0.13, "DD-PBE0": -0.62, "HISS": -0.4, "HSE06, relaxed": -0.15}, {"member": "cell 4, site 130 (Ga3)", "r²SCAN": 0.5, "HSE06": 0.28, "DD-PBE0": -0.22, "HISS": -0.04, "HSE06, relaxed": 0.26}, {"member": "cell 4, site 165 (Ga3)", "r²SCAN": -0.14, "HSE06": -0.32, "DD-PBE0": -0.81, "HISS": -0.53, "HSE06, relaxed": -0.34}, {"member": "cell 4, site 169 (Ga3)", "note": "Its defect led to a lower form of the cell.", "r²SCAN": 0.14, "HSE06": -0.14, "DD-PBE0": -0.65, "HISS": -0.43, "HSE06, relaxed": -0.16}, {"member": "cell 5, site 133 (Ga2Zn)", "r²SCAN": 0.57, "HSE06": 0.34, "DD-PBE0": -0.17, "HISS": 0.03, "HSE06, relaxed": 0.3}, {"member": "cell 5, site 72 (Ga3)", "r²SCAN": 0.34, "HSE06": 0.07, "DD-PBE0": -0.47, "HISS": -0.4, "HSE06, relaxed": 0.05}, {"member": "cell 5, site 85 (Ga3Zn)", "r²SCAN": -0.02, "HSE06": -0.26, "DD-PBE0": -0.76, "HISS": -0.56, "HSE06, relaxed": -0.28}, {"member": "cell 6, site 113 (Ga3)", "r²SCAN": 0.21, "HSE06": -0.03, "DD-PBE0": -0.54, "HISS": -0.34, "HSE06, relaxed": -0.06}, {"member": "cell 6, site 141 (Ga2Zn)", "r²SCAN": 0.28, "HSE06": 0.01, "DD-PBE0": -0.5, "HISS": -0.31, "HSE06, relaxed": -0.02}, {"member": "cell 6, site 142 (Ga3)", "r²SCAN": -0.1, "HSE06": -0.35, "DD-PBE0": -0.84, "HISS": -0.57, "HSE06, relaxed": -0.37}, {"member": "cell 7, site 167 (Ga2Zn)", "r²SCAN": 0.45, "HSE06": 0.2, "DD-PBE0": -0.32, "HISS": -0.1, "HSE06, relaxed": 0.17}, {"member": "cell 7, site 72 (Ga3)", "r²SCAN": 0.78, "HSE06": 0.55, "DD-PBE0": 0.06, "HISS": 0.32, "HSE06, relaxed": 0.51}, {"member": "cell 7, site 93 (Ga3)", "r²SCAN": 0.33, "HSE06": 0.14, "DD-PBE0": -0.32, "HISS": -0.03, "HSE06, relaxed": 0.11}, {"member": "cell 8, site 132 (Ga3)", "r²SCAN": 0.5, "HSE06": 0.28, "DD-PBE0": -0.23, "HISS": 0.03, "HSE06, relaxed": 0.26}, {"member": "cell 8, site 133 (Ga3)", "r²SCAN": 0.51, "HSE06": 0.26, "DD-PBE0": -0.28, "HISS": -0.08, "HSE06, relaxed": 0.24}, {"member": "cell 8, site 161 (Ga2Zn)", "r²SCAN": -0.02, "HSE06": -0.27, "DD-PBE0": -0.8, "HISS": -0.64, "HSE06, relaxed": -0.29}], "agreement": {"margin": 0.05, "all methods": {"on_each_member's_sign": {"agree": 4, "disagree": 18, "too_close_to_tell": 2}, "on_each_pair's_order": {"agree": 220, "disagree": 9, "too_close_to_tell": 47}}, "HSE06 against r²SCAN": {"on_each_member's_sign": {"agree": 15, "disagree": 3, "too_close_to_tell": 6}, "on_each_pair's_order": {"agree": 245, "disagree": 0, "too_close_to_tell": 31}, "mean_difference": -0.244, "mean_absolute_difference_as_percent_of_the_mean_size": 75.1, "mean_absolute_difference_in_changes_between_members_as_percent_of_their_mean_size": 10.1}, "DD-PBE0 against r²SCAN": {"on_each_member's_sign": {"agree": 4, "disagree": 18, "too_close_to_tell": 2}, "on_each_pair's_order": {"agree": 237, "disagree": 1, "too_close_to_tell": 38}, "mean_difference": -0.758, "mean_absolute_difference_as_percent_of_the_mean_size": 233.2, "mean_absolute_difference_in_changes_between_members_as_percent_of_their_mean_size": 16.3}, "HISS against r²SCAN": {"on_each_member's_sign": {"agree": 4, "disagree": 12, "too_close_to_tell": 8}, "on_each_pair's_order": {"agree": 222, "disagree": 9, "too_close_to_tell": 45}, "mean_difference": -0.556, "mean_absolute_difference_as_percent_of_the_mean_size": 171.0, "mean_absolute_difference_in_changes_between_members_as_percent_of_their_mean_size": 32.2}, "HSE06, relaxed against r²SCAN": {"on_each_member's_sign": {"agree": 14, "disagree": 4, "too_close_to_tell": 6}, "on_each_pair's_order": {"agree": 241, "disagree": 0, "too_close_to_tell": 35}, "mean_difference": -0.269, "mean_absolute_difference_as_percent_of_the_mean_size": 82.8, "mean_absolute_difference_in_changes_between_members_as_percent_of_their_mean_size": 10.3}}}, {"quantity": "the level (+1/−1) from the conduction edge once each charge has made the most downhill of its lowest few hops, if any, in eV", "methods_and_checks": ["Plane-wave PAW DFT, in periodic amorphous cells of about 72 metal atoms that a learned potential quenched and r²SCAN relaxed. r²SCAN found the structures, and the hybrids are single points there. DD-PBE0 has 1/ε∞ of exact exchange, and HISS is a double range-separated hybrid. \"HSE06, relaxed\" is no single point, but has each structure converged again in HSE06. At each charge DFT relaxed starting structures about the site, and for a full shell that stayed there a learned potential proposed more. The lowest form at the site was taken, which needn't be the lowest in the cell. Where hops were searched, it then settled, step by step, into any lower minimum that it reaches with its electrons kept, either over less than 0.2 eV or, if that minimum is no hop away, by a way no higher than its lowest hop. Values are for the settled form unless they say otherwise. Only forms with the H on metal were searched, and a hydroxyl beside trapped electrons may lie lower. Further electrons count as the defect's if a metal within 4.2 Å of the H has a good share of them, so their trap may be a new bond beside it. Some starts at −1 moved metals or an O by 1 to 3 Å to make room for one, and how fast such a form arises is unknown. The learned potential followed up only the first round of those starts, and only where that gave a new or lower form. A formation energy has the Fermi level at the conduction edge, counts O from ½O₂ and H from ½H₂ at rest, and has Kumagai and Oba's correction for a charge's images. A level (q/q′) is the Fermi level at which those charges tie. Levels are counted from the same method's conduction edge in the perfect cell, with its atoms at rest, so a negative one is in the gap and a positive one in the band. A site that has no such form, as one that traps nothing, has no value. From each method's conduction edge, 29 levels lay on average 0.57 eV higher in r²SCAN than in the RPA with G₀W₀'s edge, and 0.40 higher in HSE06 (19 and 14% of G₀W₀'s gap). DD-PBE0's and HISS's differed from the RPA's by 2 and 5% of it (root mean squares), though their gaps are 17% wider. In a larger sample r²SCAN's offset from the RPA was about 60% greater in Ga₂O₃ than in In-rich films, and HSE06's 35% (from seven and eight levels), so both probably understate a fall in levels with Ga. Shallow forms may ionise in a larger cell, and are commonest in films with little Ga. We found no measured thermodynamic level or formation energy of this defect in an amorphous film, so those and their trends with composition are unchecked. In crystalline ZnO, r²SCAN makes H on an O site a shallow donor, as is observed. Five of hydrogen's harmonic wavenumbers in crystalline ZnO and In₂O₃ were 5.3% from measured ones in r²SCAN (root mean square, with the stretches' anharmonicity taken out), which just misses our bar of 5%. This defect's two were 8% low and 5% high. HSE06's gap of amorphous InGaZnO₄ is 21% under measured ones, and DD-PBE0's and HISS's are 8 to 9% over."], "members": [{"member": "cell 1, site 136 (Ga3)", "r²SCAN": 0.58, "HSE06": 0.34, "DD-PBE0": -0.2, "HISS": -0.07, "HSE06, relaxed": 0.32}, {"member": "cell 1, site 151 (Ga2Zn2)", "r²SCAN": 0.23, "HSE06": -0.01, "DD-PBE0": -0.54, "HISS": -0.38, "HSE06, relaxed": -0.03}, {"member": "cell 1, site 154 (Ga2Zn)", "r²SCAN": 0.57, "HSE06": 0.29, "DD-PBE0": -0.22, "HISS": -0.02, "HSE06, relaxed": 0.27}, {"member": "cell 2, site 108 (Ga3)", "r²SCAN": 0.11, "HSE06": -0.12, "DD-PBE0": -0.67, "HISS": -0.49, "HSE06, relaxed": -0.15}, {"member": "cell 2, site 115 (Ga3)", "r²SCAN": 0.22, "HSE06": -0.02, "DD-PBE0": -0.54, "HISS": -0.32, "HSE06, relaxed": -0.05}, {"member": "cell 2, site 161 (Ga3)", "note": "Its defect led to a lower form of the cell.", "r²SCAN": 0.37, "HSE06": 0.11, "DD-PBE0": -0.41, "HISS": -0.23, "HSE06, relaxed": 0.09}, {"member": "cell 3, site 145 (Ga3)", "r²SCAN": 0.62, "HSE06": 0.4, "DD-PBE0": -0.16, "HISS": -0.04, "HSE06, relaxed": 0.37}, {"member": "cell 3, site 162 (Ga3)", "r²SCAN": 0.21, "HSE06": -0.07, "DD-PBE0": -0.62, "HISS": -0.49, "HSE06, relaxed": -0.11}, {"member": "cell 3, site 92 (Ga3)", "r²SCAN": 0.09, "HSE06": -0.13, "DD-PBE0": -0.62, "HISS": -0.4, "HSE06, relaxed": -0.15}, {"member": "cell 4, site 130 (Ga3)", "r²SCAN": 0.5, "HSE06": 0.28, "DD-PBE0": -0.22, "HISS": -0.04, "HSE06, relaxed": 0.26}, {"member": "cell 4, site 165 (Ga3)", "r²SCAN": 0.04, "HSE06": -0.11, "DD-PBE0": -0.63, "HISS": -0.39, "HSE06, relaxed": -0.14}, {"member": "cell 4, site 169 (Ga3)", "note": "Its defect led to a lower form of the cell.", "r²SCAN": 0.14, "HSE06": -0.14, "DD-PBE0": -0.65, "HISS": -0.43, "HSE06, relaxed": -0.16}, {"member": "cell 5, site 133 (Ga2Zn)", "r²SCAN": 0.57, "HSE06": 0.34, "DD-PBE0": -0.17, "HISS": 0.03, "HSE06, relaxed": 0.3}, {"member": "cell 5, site 72 (Ga3)", "r²SCAN": 0.41, "HSE06": 0.16, "DD-PBE0": -0.41, "HISS": -0.39, "HSE06, relaxed": 0.14}, {"member": "cell 5, site 85 (Ga3Zn)", "r²SCAN": -0.02, "HSE06": -0.26, "DD-PBE0": -0.76, "HISS": -0.56, "HSE06, relaxed": -0.28}, {"member": "cell 6, site 113 (Ga3)", "r²SCAN": 0.47, "HSE06": 0.29, "DD-PBE0": -0.21, "HISS": 0.01, "HSE06, relaxed": 0.27}, {"member": "cell 6, site 141 (Ga2Zn)", "r²SCAN": 0.4, "HSE06": 0.19, "DD-PBE0": -0.35, "HISS": -0.2, "HSE06, relaxed": 0.16}, {"member": "cell 6, site 142 (Ga3)", "r²SCAN": 0.31, "HSE06": 0.11, "DD-PBE0": -0.4, "HISS": -0.16, "HSE06, relaxed": 0.08}, {"member": "cell 7, site 167 (Ga2Zn)", "r²SCAN": 0.45, "HSE06": 0.2, "DD-PBE0": -0.32, "HISS": -0.1, "HSE06, relaxed": 0.17}, {"member": "cell 7, site 72 (Ga3)", "r²SCAN": 0.78, "HSE06": 0.55, "DD-PBE0": 0.06, "HISS": 0.32, "HSE06, relaxed": 0.51}, {"member": "cell 7, site 93 (Ga3)", "r²SCAN": 0.59, "HSE06": 0.37, "DD-PBE0": -0.1, "HISS": 0.15, "HSE06, relaxed": 0.34}, {"member": "cell 8, site 132 (Ga3)", "r²SCAN": 0.5, "HSE06": 0.28, "DD-PBE0": -0.23, "HISS": 0.03, "HSE06, relaxed": 0.26}, {"member": "cell 8, site 133 (Ga3)", "r²SCAN": 0.51, "HSE06": 0.26, "DD-PBE0": -0.28, "HISS": -0.08, "HSE06, relaxed": 0.24}, {"member": "cell 8, site 161 (Ga2Zn)", "r²SCAN": 0.08, "HSE06": -0.13, "DD-PBE0": -0.67, "HISS": -0.52, "HSE06, relaxed": -0.15}], "agreement": {"margin": 0.05, "all methods": {"on_each_member's_sign": {"agree": 1, "disagree": 21, "too_close_to_tell": 2}, "on_each_pair's_order": {"agree": 205, "disagree": 11, "too_close_to_tell": 60}}, "HSE06 against r²SCAN": {"on_each_member's_sign": {"agree": 15, "disagree": 5, "too_close_to_tell": 4}, "on_each_pair's_order": {"agree": 229, "disagree": 0, "too_close_to_tell": 47}, "mean_difference": -0.231, "mean_absolute_difference_as_percent_of_the_mean_size": 63.3, "mean_absolute_difference_in_changes_between_members_as_percent_of_their_mean_size": 13.2}, "DD-PBE0 against r²SCAN": {"on_each_member's_sign": {"agree": 1, "disagree": 21, "too_close_to_tell": 2}, "on_each_pair's_order": {"agree": 221, "disagree": 0, "too_close_to_tell": 55}, "mean_difference": -0.752, "mean_absolute_difference_as_percent_of_the_mean_size": 205.8, "mean_absolute_difference_in_changes_between_members_as_percent_of_their_mean_size": 19.3}, "HISS against r²SCAN": {"on_each_member's_sign": {"agree": 2, "disagree": 14, "too_close_to_tell": 8}, "on_each_pair's_order": {"agree": 208, "disagree": 10, "too_close_to_tell": 58}, "mean_difference": -0.562, "mean_absolute_difference_as_percent_of_the_mean_size": 153.9, "mean_absolute_difference_in_changes_between_members_as_percent_of_their_mean_size": 39.2}, "HSE06, relaxed against r²SCAN": {"on_each_member's_sign": {"agree": 15, "disagree": 5, "too_close_to_tell": 4}, "on_each_pair's_order": {"agree": 225, "disagree": 0, "too_close_to_tell": 51}, "mean_difference": -0.257, "mean_absolute_difference_as_percent_of_the_mean_size": 70.4, "mean_absolute_difference_in_changes_between_members_as_percent_of_their_mean_size": 13.4}}}, {"quantity": "the formation energy at charge +1, in eV", "methods_and_checks": ["Plane-wave PAW DFT, in periodic amorphous cells of about 72 metal atoms that a learned potential quenched and r²SCAN relaxed. r²SCAN found the structures, and the hybrids are single points there. DD-PBE0 has 1/ε∞ of exact exchange, and HISS is a double range-separated hybrid. \"HSE06, relaxed\" is no single point, but has each structure converged again in HSE06. At each charge DFT relaxed starting structures about the site, and for a full shell that stayed there a learned potential proposed more. The lowest form at the site was taken, which needn't be the lowest in the cell. Where hops were searched, it then settled, step by step, into any lower minimum that it reaches with its electrons kept, either over less than 0.2 eV or, if that minimum is no hop away, by a way no higher than its lowest hop. Values are for the settled form unless they say otherwise. Only forms with the H on metal were searched, and a hydroxyl beside trapped electrons may lie lower. Further electrons count as the defect's if a metal within 4.2 Å of the H has a good share of them, so their trap may be a new bond beside it. Some starts at −1 moved metals or an O by 1 to 3 Å to make room for one, and how fast such a form arises is unknown. The learned potential followed up only the first round of those starts, and only where that gave a new or lower form. A formation energy has the Fermi level at the conduction edge, counts O from ½O₂ and H from ½H₂ at rest, and has Kumagai and Oba's correction for a charge's images. A level (q/q′) is the Fermi level at which those charges tie. Levels are counted from the same method's conduction edge in the perfect cell, with its atoms at rest, so a negative one is in the gap and a positive one in the band. A site that has no such form, as one that traps nothing, has no value. From each method's conduction edge, 29 levels lay on average 0.57 eV higher in r²SCAN than in the RPA with G₀W₀'s edge, and 0.40 higher in HSE06 (19 and 14% of G₀W₀'s gap). DD-PBE0's and HISS's differed from the RPA's by 2 and 5% of it (root mean squares), though their gaps are 17% wider. In a larger sample r²SCAN's offset from the RPA was about 60% greater in Ga₂O₃ than in In-rich films, and HSE06's 35% (from seven and eight levels), so both probably understate a fall in levels with Ga. Shallow forms may ionise in a larger cell, and are commonest in films with little Ga. We found no measured thermodynamic level or formation energy of this defect in an amorphous film, so those and their trends with composition are unchecked. In crystalline ZnO, r²SCAN makes H on an O site a shallow donor, as is observed. Five of hydrogen's harmonic wavenumbers in crystalline ZnO and In₂O₃ were 5.3% from measured ones in r²SCAN (root mean square, with the stretches' anharmonicity taken out), which just misses our bar of 5%. This defect's two were 8% low and 5% high. HSE06's gap of amorphous InGaZnO₄ is 21% under measured ones, and DD-PBE0's and HISS's are 8 to 9% over."], "members": [{"member": "cell 1, site 136 (Ga3)", "r²SCAN": 4.43, "HSE06": 4.57, "DD-PBE0": 5.21, "HISS": 5.3, "HSE06, relaxed": 4.58}, {"member": "cell 1, site 151 (Ga2Zn2)", "r²SCAN": 4.06, "HSE06": 4.13, "DD-PBE0": 4.69, "HISS": 4.56, "HSE06, relaxed": 4.14}, {"member": "cell 1, site 154 (Ga2Zn)", "r²SCAN": 3.4, "HSE06": 3.55, "DD-PBE0": 4.1, "HISS": 4.07, "HSE06, relaxed": 3.57}, {"member": "cell 2, site 108 (Ga3)", "r²SCAN": 4.41, "HSE06": 4.59, "DD-PBE0": 5.23, "HISS": 5.27, "HSE06, relaxed": 4.61}, {"member": "cell 2, site 115 (Ga3)", "r²SCAN": 3.93, "HSE06": 4.02, "DD-PBE0": 4.57, "HISS": 4.54, "HSE06, relaxed": 4.04}, {"member": "cell 2, site 161 (Ga3)", "note": "Its defect led to a lower form of the cell.", "r²SCAN": 4.03, "HSE06": 4.2, "DD-PBE0": 4.83, "HISS": 4.92, "HSE06, relaxed": 4.22}, {"member": "cell 3, site 145 (Ga3)", "r²SCAN": 3.69, "HSE06": 3.8, "DD-PBE0": 4.45, "HISS": 4.54, "HSE06, relaxed": 3.81}, {"member": "cell 3, site 162 (Ga3)", "r²SCAN": 3.83, "HSE06": 3.96, "DD-PBE0": 4.58, "HISS": 4.64, "HSE06, relaxed": 4.0}, {"member": "cell 3, site 92 (Ga3)", "r²SCAN": 4.05, "HSE06": 4.13, "DD-PBE0": 4.65, "HISS": 4.61, "HSE06, relaxed": 4.14}, {"member": "cell 4, site 130 (Ga3)", "r²SCAN": 3.49, "HSE06": 3.61, "DD-PBE0": 4.2, "HISS": 4.29, "HSE06, relaxed": 3.63}, {"member": "cell 4, site 165 (Ga3)", "r²SCAN": 4.55, "HSE06": 4.62, "DD-PBE0": 5.19, "HISS": 5.15, "HSE06, relaxed": 4.63}, {"member": "cell 4, site 169 (Ga3)", "note": "Its defect led to a lower form of the cell.", "r²SCAN": 3.37, "HSE06": 3.53, "DD-PBE0": 4.09, "HISS": 4.04, "HSE06, relaxed": 3.55}, {"member": "cell 5, site 133 (Ga2Zn)", "r²SCAN": 3.56, "HSE06": 3.65, "DD-PBE0": 4.23, "HISS": 4.27, "HSE06, relaxed": 3.69}, {"member": "cell 5, site 72 (Ga3)", "r²SCAN": 3.9, "HSE06": 4.09, "DD-PBE0": 4.71, "HISS": 4.91, "HSE06, relaxed": 4.11}, {"member": "cell 5, site 85 (Ga3Zn)", "r²SCAN": 4.82, "HSE06": 4.9, "DD-PBE0": 5.41, "HISS": 5.37, "HSE06, relaxed": 4.92}, {"member": "cell 6, site 113 (Ga3)", "r²SCAN": 4.67, "HSE06": 4.8, "DD-PBE0": 5.39, "HISS": 5.41, "HSE06, relaxed": 4.82}, {"member": "cell 6, site 141 (Ga2Zn)", "r²SCAN": 3.99, "HSE06": 4.17, "DD-PBE0": 4.78, "HISS": 4.84, "HSE06, relaxed": 4.19}, {"member": "cell 6, site 142 (Ga3)", "r²SCAN": 4.32, "HSE06": 4.54, "DD-PBE0": 5.15, "HISS": 5.19, "HSE06, relaxed": 4.56}, {"member": "cell 7, site 167 (Ga2Zn)", "r²SCAN": 3.55, "HSE06": 3.7, "DD-PBE0": 4.33, "HISS": 4.39, "HSE06, relaxed": 3.73}, {"member": "cell 7, site 72 (Ga3)", "r²SCAN": 3.47, "HSE06": 3.53, "DD-PBE0": 4.07, "HISS": 3.99, "HSE06, relaxed": 3.55}, {"member": "cell 7, site 93 (Ga3)", "r²SCAN": 3.99, "HSE06": 4.1, "DD-PBE0": 4.66, "HISS": 4.65, "HSE06, relaxed": 4.11}, {"member": "cell 8, site 132 (Ga3)", "r²SCAN": 4.08, "HSE06": 4.19, "DD-PBE0": 4.78, "HISS": 4.75, "HSE06, relaxed": 4.21}, {"member": "cell 8, site 133 (Ga3)", "r²SCAN": 4.35, "HSE06": 4.5, "DD-PBE0": 5.12, "HISS": 5.17, "HSE06, relaxed": 4.5}, {"member": "cell 8, site 161 (Ga2Zn)", "r²SCAN": 4.14, "HSE06": 4.27, "DD-PBE0": 4.87, "HISS": 4.94, "HSE06, relaxed": 4.29}], "agreement": {"margin": 0.05, "all methods": {"on_each_member's_sign": {"agree": 24, "disagree": 0}, "on_each_pair's_order": {"agree": 231, "disagree": 14, "too_close_to_tell": 31}}, "HSE06 against r²SCAN": {"on_each_member's_sign": {"agree": 24, "disagree": 0}, "on_each_pair's_order": {"agree": 246, "disagree": 0, "too_close_to_tell": 30}, "mean_difference": 0.128, "mean_absolute_difference_as_percent_of_the_mean_size": 3.2, "mean_absolute_difference_in_changes_between_members_as_percent_of_their_mean_size": 10.4}, "DD-PBE0 against r²SCAN": {"on_each_member's_sign": {"agree": 24, "disagree": 0}, "on_each_pair's_order": {"agree": 244, "disagree": 3, "too_close_to_tell": 29}, "mean_difference": 0.717, "mean_absolute_difference_as_percent_of_the_mean_size": 17.9, "mean_absolute_difference_in_changes_between_members_as_percent_of_their_mean_size": 18.2}, "HISS against r²SCAN": {"on_each_member's_sign": {"agree": 24, "disagree": 0}, "on_each_pair's_order": {"agree": 233, "disagree": 14, "too_close_to_tell": 29}, "mean_difference": 0.739, "mean_absolute_difference_as_percent_of_the_mean_size": 18.5, "mean_absolute_difference_in_changes_between_members_as_percent_of_their_mean_size": 33.1}, "HSE06, relaxed against r²SCAN": {"on_each_member's_sign": {"agree": 24, "disagree": 0}, "on_each_pair's_order": {"agree": 246, "disagree": 0, "too_close_to_tell": 30}, "mean_difference": 0.147, "mean_absolute_difference_as_percent_of_the_mean_size": 3.7, "mean_absolute_difference_in_changes_between_members_as_percent_of_their_mean_size": 10.9}}}, {"quantity": "the formation energy at charge −1, in eV", "methods_and_checks": ["Plane-wave PAW DFT, in periodic amorphous cells of about 72 metal atoms that a learned potential quenched and r²SCAN relaxed. r²SCAN found the structures, and the hybrids are single points there. DD-PBE0 has 1/ε∞ of exact exchange, and HISS is a double range-separated hybrid. \"HSE06, relaxed\" is no single point, but has each structure converged again in HSE06. At each charge DFT relaxed starting structures about the site, and for a full shell that stayed there a learned potential proposed more. The lowest form at the site was taken, which needn't be the lowest in the cell. Where hops were searched, it then settled, step by step, into any lower minimum that it reaches with its electrons kept, either over less than 0.2 eV or, if that minimum is no hop away, by a way no higher than its lowest hop. Values are for the settled form unless they say otherwise. Only forms with the H on metal were searched, and a hydroxyl beside trapped electrons may lie lower. Further electrons count as the defect's if a metal within 4.2 Å of the H has a good share of them, so their trap may be a new bond beside it. Some starts at −1 moved metals or an O by 1 to 3 Å to make room for one, and how fast such a form arises is unknown. The learned potential followed up only the first round of those starts, and only where that gave a new or lower form. A formation energy has the Fermi level at the conduction edge, counts O from ½O₂ and H from ½H₂ at rest, and has Kumagai and Oba's correction for a charge's images. A level (q/q′) is the Fermi level at which those charges tie. Levels are counted from the same method's conduction edge in the perfect cell, with its atoms at rest, so a negative one is in the gap and a positive one in the band. A site that has no such form, as one that traps nothing, has no value. From each method's conduction edge, 29 levels lay on average 0.57 eV higher in r²SCAN than in the RPA with G₀W₀'s edge, and 0.40 higher in HSE06 (19 and 14% of G₀W₀'s gap). DD-PBE0's and HISS's differed from the RPA's by 2 and 5% of it (root mean squares), though their gaps are 17% wider. In a larger sample r²SCAN's offset from the RPA was about 60% greater in Ga₂O₃ than in In-rich films, and HSE06's 35% (from seven and eight levels), so both probably understate a fall in levels with Ga. Shallow forms may ionise in a larger cell, and are commonest in films with little Ga. We found no measured thermodynamic level or formation energy of this defect in an amorphous film, so those and their trends with composition are unchecked. In crystalline ZnO, r²SCAN makes H on an O site a shallow donor, as is observed. Five of hydrogen's harmonic wavenumbers in crystalline ZnO and In₂O₃ were 5.3% from measured ones in r²SCAN (root mean square, with the stretches' anharmonicity taken out), which just misses our bar of 5%. This defect's two were 8% low and 5% high. HSE06's gap of amorphous InGaZnO₄ is 21% under measured ones, and DD-PBE0's and HISS's are 8 to 9% over."], "members": [{"member": "cell 1, site 136 (Ga3)", "r²SCAN": 5.2, "HSE06": 4.79, "DD-PBE0": 4.35, "HISS": 4.75, "HSE06, relaxed": 4.77}, {"member": "cell 1, site 151 (Ga2Zn2)", "r²SCAN": 4.52, "HSE06": 4.1, "DD-PBE0": 3.61, "HISS": 3.8, "HSE06, relaxed": 4.07}, {"member": "cell 1, site 154 (Ga2Zn)", "r²SCAN": 4.54, "HSE06": 4.14, "DD-PBE0": 3.65, "HISS": 4.04, "HSE06, relaxed": 4.11}, {"member": "cell 2, site 108 (Ga3)", "r²SCAN": 3.95, "HSE06": 3.61, "DD-PBE0": 3.18, "HISS": 3.63, "HSE06, relaxed": 3.58}, {"member": "cell 2, site 115 (Ga3)", "r²SCAN": 4.36, "HSE06": 3.98, "DD-PBE0": 3.49, "HISS": 3.91, "HSE06, relaxed": 3.95}, {"member": "cell 2, site 161 (Ga3)", "note": "Its defect led to a lower form of the cell.", "r²SCAN": 4.77, "HSE06": 4.43, "DD-PBE0": 4.0, "HISS": 4.45, "HSE06, relaxed": 4.4}, {"member": "cell 3, site 145 (Ga3)", "r²SCAN": 4.88, "HSE06": 4.54, "DD-PBE0": 4.12, "HISS": 4.57, "HSE06, relaxed": 4.51}, {"member": "cell 3, site 162 (Ga3)", "r²SCAN": 4.25, "HSE06": 3.82, "DD-PBE0": 3.35, "HISS": 3.67, "HSE06, relaxed": 3.79}, {"member": "cell 3, site 92 (Ga3)", "r²SCAN": 4.24, "HSE06": 3.86, "DD-PBE0": 3.41, "HISS": 3.81, "HSE06, relaxed": 3.85}, {"member": "cell 4, site 130 (Ga3)", "r²SCAN": 4.49, "HSE06": 4.17, "DD-PBE0": 3.77, "HISS": 4.22, "HSE06, relaxed": 4.14}, {"member": "cell 4, site 165 (Ga3)", "r²SCAN": 4.26, "HSE06": 3.98, "DD-PBE0": 3.57, "HISS": 4.1, "HSE06, relaxed": 3.95}, {"member": "cell 4, site 169 (Ga3)", "note": "Its defect led to a lower form of the cell.", "r²SCAN": 3.65, "HSE06": 3.26, "DD-PBE0": 2.79, "HISS": 3.17, "HSE06, relaxed": 3.23}, {"member": "cell 5, site 133 (Ga2Zn)", "r²SCAN": 4.7, "HSE06": 4.33, "DD-PBE0": 3.89, "HISS": 4.32, "HSE06, relaxed": 4.29}, {"member": "cell 5, site 72 (Ga3)", "r²SCAN": 4.58, "HSE06": 4.22, "DD-PBE0": 3.76, "HISS": 4.1, "HSE06, relaxed": 4.21}, {"member": "cell 5, site 85 (Ga3Zn)", "r²SCAN": 4.79, "HSE06": 4.38, "DD-PBE0": 3.89, "HISS": 4.25, "HSE06, relaxed": 4.37}, {"member": "cell 6, site 113 (Ga3)", "r²SCAN": 5.1, "HSE06": 4.73, "DD-PBE0": 4.31, "HISS": 4.73, "HSE06, relaxed": 4.7}, {"member": "cell 6, site 141 (Ga2Zn)", "r²SCAN": 4.55, "HSE06": 4.19, "DD-PBE0": 3.77, "HISS": 4.22, "HSE06, relaxed": 4.15}, {"member": "cell 6, site 142 (Ga3)", "r²SCAN": 4.11, "HSE06": 3.85, "DD-PBE0": 3.48, "HISS": 4.05, "HSE06, relaxed": 3.82}, {"member": "cell 7, site 167 (Ga2Zn)", "r²SCAN": 4.44, "HSE06": 4.1, "DD-PBE0": 3.69, "HISS": 4.19, "HSE06, relaxed": 4.06}, {"member": "cell 7, site 72 (Ga3)", "r²SCAN": 5.02, "HSE06": 4.63, "DD-PBE0": 4.18, "HISS": 4.62, "HSE06, relaxed": 4.57}, {"member": "cell 7, site 93 (Ga3)", "r²SCAN": 4.65, "HSE06": 4.38, "DD-PBE0": 4.03, "HISS": 4.6, "HSE06, relaxed": 4.33}, {"member": "cell 8, site 132 (Ga3)", "r²SCAN": 5.09, "HSE06": 4.75, "DD-PBE0": 4.32, "HISS": 4.81, "HSE06, relaxed": 4.72}, {"member": "cell 8, site 133 (Ga3)", "r²SCAN": 5.36, "HSE06": 5.01, "DD-PBE0": 4.57, "HISS": 5.0, "HSE06, relaxed": 4.98}, {"member": "cell 8, site 161 (Ga2Zn)", "r²SCAN": 4.09, "HSE06": 3.72, "DD-PBE0": 3.27, "HISS": 3.65, "HSE06, relaxed": 3.71}], "agreement": {"margin": 0.05, "all methods": {"on_each_member's_sign": {"agree": 24, "disagree": 0}, "on_each_pair's_order": {"agree": 229, "disagree": 17, "too_close_to_tell": 30}}, "HSE06 against r²SCAN": {"on_each_member's_sign": {"agree": 24, "disagree": 0}, "on_each_pair's_order": {"agree": 250, "disagree": 0, "too_close_to_tell": 26}, "mean_difference": -0.359, "mean_absolute_difference_as_percent_of_the_mean_size": 7.9, "mean_absolute_difference_in_changes_between_members_as_percent_of_their_mean_size": 10.4}, "DD-PBE0 against r²SCAN": {"on_each_member's_sign": {"agree": 24, "disagree": 0}, "on_each_pair's_order": {"agree": 247, "disagree": 5, "too_close_to_tell": 24}, "mean_difference": -0.797, "mean_absolute_difference_as_percent_of_the_mean_size": 17.5, "mean_absolute_difference_in_changes_between_members_as_percent_of_their_mean_size": 18.4}, "HISS against r²SCAN": {"on_each_member's_sign": {"agree": 24, "disagree": 0}, "on_each_pair's_order": {"agree": 229, "disagree": 16, "too_close_to_tell": 31}, "mean_difference": -0.372, "mean_absolute_difference_as_percent_of_the_mean_size": 8.1, "mean_absolute_difference_in_changes_between_members_as_percent_of_their_mean_size": 35.7}, "HSE06, relaxed against r²SCAN": {"on_each_member's_sign": {"agree": 24, "disagree": 0}, "on_each_pair's_order": {"agree": 253, "disagree": 0, "too_close_to_tell": 23}, "mean_difference": -0.389, "mean_absolute_difference_as_percent_of_the_mean_size": 8.5, "mean_absolute_difference_in_changes_between_members_as_percent_of_their_mean_size": 10.2}}}, {"quantity": "the energy of filling the same site's vacancy from H₂, from charge 0 to +1, for each H and with electrons at the conduction edge, in eV", "methods_and_checks": ["Plane-wave PAW DFT, in periodic amorphous cells of about 72 metal atoms that a learned potential quenched and r²SCAN relaxed. r²SCAN found the structures, and the hybrids are single points there. DD-PBE0 has 1/ε∞ of exact exchange, and HISS is a double range-separated hybrid. \"HSE06, relaxed\" is no single point, but has each structure converged again in HSE06. At each charge DFT relaxed starting structures about the site, and for a full shell that stayed there a learned potential proposed more. The lowest form at the site was taken, which needn't be the lowest in the cell. Where hops were searched, it then settled, step by step, into any lower minimum that it reaches with its electrons kept, either over less than 0.2 eV or, if that minimum is no hop away, by a way no higher than its lowest hop. Values are for the settled form unless they say otherwise. Only forms with the H on metal were searched, and a hydroxyl beside trapped electrons may lie lower. Further electrons count as the defect's if a metal within 4.2 Å of the H has a good share of them, so their trap may be a new bond beside it. Some starts at −1 moved metals or an O by 1 to 3 Å to make room for one, and how fast such a form arises is unknown. The learned potential followed up only the first round of those starts, and only where that gave a new or lower form. A formation energy has the Fermi level at the conduction edge, counts O from ½O₂ and H from ½H₂ at rest, and has Kumagai and Oba's correction for a charge's images. A level (q/q′) is the Fermi level at which those charges tie. Levels are counted from the same method's conduction edge in the perfect cell, with its atoms at rest, so a negative one is in the gap and a positive one in the band. A site that has no such form, as one that traps nothing, has no value. From each method's conduction edge, 29 levels lay on average 0.57 eV higher in r²SCAN than in the RPA with G₀W₀'s edge, and 0.40 higher in HSE06 (19 and 14% of G₀W₀'s gap). DD-PBE0's and HISS's differed from the RPA's by 2 and 5% of it (root mean squares), though their gaps are 17% wider. In a larger sample r²SCAN's offset from the RPA was about 60% greater in Ga₂O₃ than in In-rich films, and HSE06's 35% (from seven and eight levels), so both probably understate a fall in levels with Ga. Shallow forms may ionise in a larger cell, and are commonest in films with little Ga. We found no measured thermodynamic level or formation energy of this defect in an amorphous film, so those and their trends with composition are unchecked. In crystalline ZnO, r²SCAN makes H on an O site a shallow donor, as is observed. Five of hydrogen's harmonic wavenumbers in crystalline ZnO and In₂O₃ were 5.3% from measured ones in r²SCAN (root mean square, with the stretches' anharmonicity taken out), which just misses our bar of 5%. This defect's two were 8% low and 5% high. HSE06's gap of amorphous InGaZnO₄ is 21% under measured ones, and DD-PBE0's and HISS's are 8 to 9% over."], "members": [{"member": "cell 1, site 136 (Ga3)", "r²SCAN": 0.24, "HSE06": 0.52, "DD-PBE0": 0.99, "HISS": 0.72, "HSE06, relaxed": 0.54}, {"member": "cell 1, site 151 (Ga2Zn2)", "r²SCAN": -0.04, "HSE06": 0.23, "DD-PBE0": 0.7, "HISS": 0.41, "HSE06, relaxed": 0.24}, {"member": "cell 2, site 108 (Ga3)", "r²SCAN": 1.1, "HSE06": 1.46, "DD-PBE0": 2.0, "HISS": 1.83, "HSE06, relaxed": 1.48}, {"member": "cell 2, site 115 (Ga3)", "r²SCAN": 0.15, "HSE06": 0.42, "DD-PBE0": 0.89, "HISS": 0.63, "HSE06, relaxed": 0.45}, {"member": "cell 3, site 162 (Ga3)", "r²SCAN": -0.52, "HSE06": -0.18, "DD-PBE0": 0.34, "HISS": 0.12, "HSE06, relaxed": -0.15}, {"member": "cell 3, site 92 (Ga3)", "r²SCAN": -0.22, "HSE06": 0.04, "DD-PBE0": 0.48, "HISS": 0.19, "HSE06, relaxed": 0.06}, {"member": "cell 4, site 130 (Ga3)", "r²SCAN": -0.09, "HSE06": 0.21, "DD-PBE0": 0.68, "HISS": 0.51, "HSE06, relaxed": 0.23}, {"member": "cell 4, site 165 (Ga3)", "r²SCAN": 0.52, "HSE06": 0.72, "DD-PBE0": 1.15, "HISS": 0.77, "HSE06, relaxed": 0.74}, {"member": "cell 4, site 169 (Ga3)", "note": "Its defect led to a lower form of the cell.", "r²SCAN": 0.05, "HSE06": 0.29, "DD-PBE0": 0.71, "HISS": 0.34, "HSE06, relaxed": 0.31}, {"member": "cell 5, site 133 (Ga2Zn)", "r²SCAN": -0.11, "HSE06": 0.27, "DD-PBE0": 0.85, "HISS": 0.79, "HSE06, relaxed": 0.3}, {"member": "cell 5, site 72 (Ga3)", "r²SCAN": -0.42, "HSE06": -0.1, "DD-PBE0": 0.41, "HISS": 0.26, "HSE06, relaxed": -0.08}, {"member": "cell 5, site 85 (Ga3Zn)", "r²SCAN": 0.59, "HSE06": 0.81, "DD-PBE0": 1.2, "HISS": 0.91, "HSE06, relaxed": 0.83}, {"member": "cell 6, site 113 (Ga3)", "r²SCAN": 0.99, "HSE06": 1.34, "DD-PBE0": 1.86, "HISS": 1.71, "HSE06, relaxed": 1.37}, {"member": "cell 6, site 141 (Ga2Zn)", "r²SCAN": 0.28, "HSE06": 0.62, "DD-PBE0": 1.09, "HISS": 0.85, "HSE06, relaxed": 0.64}, {"member": "cell 6, site 142 (Ga3)", "r²SCAN": 0.47, "HSE06": 0.8, "DD-PBE0": 1.29, "HISS": 1.04, "HSE06, relaxed": 0.83}, {"member": "cell 7, site 167 (Ga2Zn)", "r²SCAN": 0.37, "HSE06": 0.68, "DD-PBE0": 1.18, "HISS": 0.95, "HSE06, relaxed": 0.71}, {"member": "cell 7, site 72 (Ga3)", "r²SCAN": -0.42, "HSE06": -0.15, "DD-PBE0": 0.28, "HISS": -0.07, "HSE06, relaxed": -0.12}, {"member": "cell 7, site 93 (Ga3)", "r²SCAN": 0.51, "HSE06": 0.8, "DD-PBE0": 1.29, "HISS": 1.11, "HSE06, relaxed": 0.81}, {"member": "cell 8, site 132 (Ga3)", "r²SCAN": -0.51, "HSE06": -0.22, "DD-PBE0": 0.27, "HISS": -0.02, "HSE06, relaxed": -0.19}, {"member": "cell 8, site 133 (Ga3)", "r²SCAN": 0.1, "HSE06": 0.44, "DD-PBE0": 0.93, "HISS": 0.75, "HSE06, relaxed": 0.45}, {"member": "cell 8, site 161 (Ga2Zn)", "r²SCAN": 0.34, "HSE06": 0.66, "DD-PBE0": 1.16, "HISS": 0.96, "HSE06, relaxed": 0.68}], "agreement": {"margin": 0.05, "all methods": {"on_each_member's_sign": {"agree": 12, "disagree": 7, "too_close_to_tell": 2}, "on_each_pair's_order": {"agree": 176, "disagree": 13, "too_close_to_tell": 21}}, "HSE06 against r²SCAN": {"on_each_member's_sign": {"agree": 16, "disagree": 2, "too_close_to_tell": 3}, "on_each_pair's_order": {"agree": 192, "disagree": 0, "too_close_to_tell": 18}, "mean_difference": 0.299, "mean_absolute_difference_as_percent_of_the_mean_size": 78.1, "mean_absolute_difference_in_changes_between_members_as_percent_of_their_mean_size": 10.3}, "DD-PBE0 against r²SCAN": {"on_each_member's_sign": {"agree": 12, "disagree": 7, "too_close_to_tell": 2}, "on_each_pair's_order": {"agree": 185, "disagree": 5, "too_close_to_tell": 20}, "mean_difference": 0.78, "mean_absolute_difference_as_percent_of_the_mean_size": 203.6, "mean_absolute_difference_in_changes_between_members_as_percent_of_their_mean_size": 19.2}, "HISS against r²SCAN": {"on_each_member's_sign": {"agree": 13, "disagree": 5, "too_close_to_tell": 3}, "on_each_pair's_order": {"agree": 178, "disagree": 13, "too_close_to_tell": 19}, "mean_difference": 0.542, "mean_absolute_difference_as_percent_of_the_mean_size": 141.5, "mean_absolute_difference_in_changes_between_members_as_percent_of_their_mean_size": 35.3}, "HSE06, relaxed against r²SCAN": {"on_each_member's_sign": {"agree": 16, "disagree": 3, "too_close_to_tell": 2}, "on_each_pair's_order": {"agree": 192, "disagree": 1, "too_close_to_tell": 17}, "mean_difference": 0.321, "mean_absolute_difference_as_percent_of_the_mean_size": 84.0, "mean_absolute_difference_in_changes_between_members_as_percent_of_their_mean_size": 10.8}}}, {"quantity": "the energy of filling the same site's vacancy from H₂, from charge +2 to +1, for each H and with electrons at the conduction edge, in eV", "methods_and_checks": ["Plane-wave PAW DFT, in periodic amorphous cells of about 72 metal atoms that a learned potential quenched and r²SCAN relaxed. r²SCAN found the structures, and the hybrids are single points there. DD-PBE0 has 1/ε∞ of exact exchange, and HISS is a double range-separated hybrid. \"HSE06, relaxed\" is no single point, but has each structure converged again in HSE06. At each charge DFT relaxed starting structures about the site, and for a full shell that stayed there a learned potential proposed more. The lowest form at the site was taken, which needn't be the lowest in the cell. Where hops were searched, it then settled, step by step, into any lower minimum that it reaches with its electrons kept, either over less than 0.2 eV or, if that minimum is no hop away, by a way no higher than its lowest hop. Values are for the settled form unless they say otherwise. Only forms with the H on metal were searched, and a hydroxyl beside trapped electrons may lie lower. Further electrons count as the defect's if a metal within 4.2 Å of the H has a good share of them, so their trap may be a new bond beside it. Some starts at −1 moved metals or an O by 1 to 3 Å to make room for one, and how fast such a form arises is unknown. The learned potential followed up only the first round of those starts, and only where that gave a new or lower form. A formation energy has the Fermi level at the conduction edge, counts O from ½O₂ and H from ½H₂ at rest, and has Kumagai and Oba's correction for a charge's images. A level (q/q′) is the Fermi level at which those charges tie. Levels are counted from the same method's conduction edge in the perfect cell, with its atoms at rest, so a negative one is in the gap and a positive one in the band. A site that has no such form, as one that traps nothing, has no value. From each method's conduction edge, 29 levels lay on average 0.57 eV higher in r²SCAN than in the RPA with G₀W₀'s edge, and 0.40 higher in HSE06 (19 and 14% of G₀W₀'s gap). DD-PBE0's and HISS's differed from the RPA's by 2 and 5% of it (root mean squares), though their gaps are 17% wider. In a larger sample r²SCAN's offset from the RPA was about 60% greater in Ga₂O₃ than in In-rich films, and HSE06's 35% (from seven and eight levels), so both probably understate a fall in levels with Ga. Shallow forms may ionise in a larger cell, and are commonest in films with little Ga. We found no measured thermodynamic level or formation energy of this defect in an amorphous film, so those and their trends with composition are unchecked. In crystalline ZnO, r²SCAN makes H on an O site a shallow donor, as is observed. Five of hydrogen's harmonic wavenumbers in crystalline ZnO and In₂O₃ were 5.3% from measured ones in r²SCAN (root mean square, with the stretches' anharmonicity taken out), which just misses our bar of 5%. This defect's two were 8% low and 5% high. HSE06's gap of amorphous InGaZnO₄ is 21% under measured ones, and DD-PBE0's and HISS's are 8 to 9% over."], "members": [{"member": "cell 1, site 136 (Ga3)", "r²SCAN": -1.49, "HSE06": -1.69, "DD-PBE0": -2.24, "HISS": -2.16, "HSE06, relaxed": -1.72}, {"member": "cell 1, site 151 (Ga2Zn2)", "r²SCAN": -1.14, "HSE06": -1.47, "DD-PBE0": -2.12, "HISS": -2.17, "HSE06, relaxed": -1.48}, {"member": "cell 2, site 115 (Ga3)", "r²SCAN": -1.17, "HSE06": -1.41, "DD-PBE0": -1.97, "HISS": -1.83, "HSE06, relaxed": -1.42}, {"member": "cell 3, site 162 (Ga3)", "r²SCAN": -0.75, "HSE06": -0.96, "DD-PBE0": -1.52, "HISS": -1.36, "HSE06, relaxed": -0.97}, {"member": "cell 3, site 92 (Ga3)", "r²SCAN": -1.91, "HSE06": -2.16, "DD-PBE0": -2.77, "HISS": -2.77, "HSE06, relaxed": -2.18}, {"member": "cell 4, site 130 (Ga3)", "r²SCAN": -1.25, "HSE06": -1.49, "DD-PBE0": -2.08, "HISS": -1.99, "HSE06, relaxed": -1.52}, {"member": "cell 4, site 165 (Ga3)", "r²SCAN": 0.46, "HSE06": 0.08, "DD-PBE0": -0.64, "HISS": -0.71, "HSE06, relaxed": 0.07}, {"member": "cell 4, site 169 (Ga3)", "note": "Its defect led to a lower form of the cell.", "r²SCAN": -0.74, "HSE06": -0.9, "DD-PBE0": -1.41, "HISS": -1.31, "HSE06, relaxed": -0.92}, {"member": "cell 5, site 133 (Ga2Zn)", "r²SCAN": -0.89, "HSE06": -1.1, "DD-PBE0": -1.63, "HISS": -1.43, "HSE06, relaxed": -1.14}, {"member": "cell 5, site 72 (Ga3)", "r²SCAN": -1.24, "HSE06": -1.57, "DD-PBE0": -2.25, "HISS": -2.26, "HSE06, relaxed": -1.59}, {"member": "cell 5, site 85 (Ga3Zn)", "r²SCAN": -0.22, "HSE06": -0.44, "HISS": -0.91, "HSE06, relaxed": -0.45}, {"member": "cell 6, site 113 (Ga3)", "r²SCAN": -1.0, "HSE06": -1.18, "DD-PBE0": -1.78, "HISS": -1.76, "HSE06, relaxed": -1.2}, {"member": "cell 6, site 141 (Ga2Zn)", "r²SCAN": -0.65, "HSE06": -0.75, "DD-PBE0": -1.22, "HISS": -0.94, "HSE06, relaxed": -0.78}, {"member": "cell 6, site 142 (Ga3)", "r²SCAN": -0.97, "HSE06": -1.33, "DD-PBE0": -2.03, "HISS": -2.17, "HSE06, relaxed": -1.36}, {"member": "cell 7, site 167 (Ga2Zn)", "r²SCAN": -1.01, "HSE06": -1.21, "DD-PBE0": -1.79, "HISS": -1.68, "HSE06, relaxed": -1.24}, {"member": "cell 7, site 72 (Ga3)", "r²SCAN": -0.78, "HSE06": -1.09, "DD-PBE0": -1.73, "HISS": -1.66, "HSE06, relaxed": -1.13}, {"member": "cell 7, site 93 (Ga3)", "r²SCAN": 0.66, "HSE06": 0.46, "DD-PBE0": -0.06, "HISS": 0.21, "HSE06, relaxed": 0.43}, {"member": "cell 8, site 132 (Ga3)", "r²SCAN": -0.31, "HSE06": -0.51, "DD-PBE0": -1.09, "HISS": -1.0, "HSE06, relaxed": -0.54}, {"member": "cell 8, site 161 (Ga2Zn)", "r²SCAN": -0.88, "HSE06": -1.09, "DD-PBE0": -1.66, "HISS": -1.55, "HSE06, relaxed": -1.09}]}, {"quantity": "the barrier of the lowest hop found at charge +1 (from H on metal to a hydroxyl), in eV", "methods_and_checks": ["Plane-wave PAW DFT, in periodic amorphous cells of about 72 metal atoms that a learned potential quenched and r²SCAN relaxed. r²SCAN found the structures, and the hybrids are single points there. DD-PBE0 has 1/ε∞ of exact exchange, and HISS is a double range-separated hybrid. \"HSE06, relaxed\" is no single point, but has each structure converged again in HSE06. At each charge DFT relaxed starting structures about the site, and for a full shell that stayed there a learned potential proposed more. The lowest form at the site was taken, which needn't be the lowest in the cell. Where hops were searched, it then settled, step by step, into any lower minimum that it reaches with its electrons kept, either over less than 0.2 eV or, if that minimum is no hop away, by a way no higher than its lowest hop. Values are for the settled form unless they say otherwise. Only forms with the H on metal were searched, and a hydroxyl beside trapped electrons may lie lower. Further electrons count as the defect's if a metal within 4.2 Å of the H has a good share of them, so their trap may be a new bond beside it. Some starts at −1 moved metals or an O by 1 to 3 Å to make room for one, and how fast such a form arises is unknown. The learned potential followed up only the first round of those starts, and only where that gave a new or lower form. A hop moves an O or H by over 1.5 Å to another site, or changes what an H is bonded to. It keeps any trapped electrons at every minimum and saddle on its way, and in r²SCAN has a barrier back of at least 0.15 eV. Its barrier is r²SCAN's highest saddle over the start, with no zero-point energy or correction for images. Where it has several, those within 0.1 eV of that one were tested too, and some lower ones, as where its prefactor is large. Its rate adds the waiting time over any of them that lengthens the wait by a quarter or more in some method. An untested one may still be the slowest. A rate is along that one way, and counts no time in any minimum but the start. A hop's end may fall further. A single hop may be undone, so these aren't the activation energies of diffusion. A hop is a site's lowest of its sort in r²SCAN, even where the defect would sooner ionise. A site has no value where none of that sort was converged, and may have none where its search suggests a lower one, so those that have one needn't be typical. Nor has it one in a method in which the hop is shallow, with a filled level at its start or a counted saddle over the conduction edge or within 0.3 eV of it. Against the RPA at the same structures, 36 barriers of defects with H were on average 12% lower in r²SCAN, and 7 to 8% in HSE06 and DD-PBE0, while HISS's scattered by 12%. For 24 of bare vacancies, the root mean square difference was 5% in HSE06 and DD-PBE0, 10% in r²SCAN and 14% in HISS. Converged again in cells eight times as large, in r²SCAN at the lower cutoff, 61 barriers moved by 0.10 eV (root mean square; 12% of their mean), and most where the defect rearranges the film widely. Nine more had saddles whose filled level lay over r²SCAN's conduction edge or within 0.3 eV of it, and at least four of those ionised. Even with their electrons kept at the defect, the nine fell by 25% on average (17% in HSE06 at those structures), and two by over 75%. We found no measured barrier or rate that is known to be this defect's, so these values are unchecked. Models of films' anneals and transistors' drift that were built on like calculations have missed their tests against measurements."], "members": [{"member": "cell 1, site 136 (Ga3)", "r²SCAN": 0.98, "HSE06": 1.02, "DD-PBE0": 1.07, "HISS": 1.17}, {"member": "cell 1, site 151 (Ga2Zn2)", "r²SCAN": 1.31, "HSE06": 1.35, "DD-PBE0": 1.42, "HISS": 1.56, "HSE06, relaxed": 1.35}, {"member": "cell 1, site 154 (Ga2Zn)", "r²SCAN": 1.7, "HSE06": 1.7, "DD-PBE0": 1.76, "HISS": 1.91, "HSE06, relaxed": 1.7}, {"member": "cell 2, site 108 (Ga3)", "r²SCAN": 0.81, "HSE06": 0.88, "DD-PBE0": 0.96, "HISS": 1.12, "HSE06, relaxed": 0.88}, {"member": "cell 2, site 115 (Ga3)", "r²SCAN": 1.14, "HSE06": 1.19, "DD-PBE0": 1.27, "HISS": 1.38, "HSE06, relaxed": 1.19}, {"member": "cell 2, site 161 (Ga3)", "note": "Its defect led to a lower form of the cell.", "r²SCAN": 1.21, "HSE06": 1.24, "DD-PBE0": 1.31, "HISS": 1.41, "HSE06, relaxed": 1.24}, {"member": "cell 3, site 145 (Ga3)", "r²SCAN": 0.81, "HSE06": 0.82, "DD-PBE0": 0.9, "HSE06, relaxed": 0.82}, {"member": "cell 3, site 162 (Ga3)", "r²SCAN": 1.12, "HSE06": 1.11, "DD-PBE0": 1.1, "HISS": 1.08, "HSE06, relaxed": 1.11}, {"member": "cell 3, site 92 (Ga3)", "r²SCAN": 1.41, "HSE06": 1.46, "DD-PBE0": 1.53, "HISS": 1.69, "HSE06, relaxed": 1.46}, {"member": "cell 4, site 130 (Ga3)", "r²SCAN": 1.6, "HSE06": 1.64, "DD-PBE0": 1.74, "HISS": 1.92, "HSE06, relaxed": 1.65}, {"member": "cell 4, site 165 (Ga3)", "r²SCAN": 0.86, "HSE06": 0.89, "DD-PBE0": 0.97, "HISS": 1.12, "HSE06, relaxed": 0.9}, {"member": "cell 4, site 169 (Ga3)", "note": "Its defect led to a lower form of the cell.", "r²SCAN": 1.18, "HSE06": 1.18, "DD-PBE0": 1.26, "HISS": 1.39, "HSE06, relaxed": 1.18}, {"member": "cell 5, site 133 (Ga2Zn)", "r²SCAN": 1.4, "HSE06": 1.44, "DD-PBE0": 1.51, "HISS": 1.64, "HSE06, relaxed": 1.44}, {"member": "cell 5, site 72 (Ga3)", "r²SCAN": 0.94, "HSE06": 0.97, "DD-PBE0": 1.04, "HISS": 1.16, "HSE06, relaxed": 0.97}, {"member": "cell 5, site 85 (Ga3Zn)", "r²SCAN": 1.11, "HSE06": 1.13, "DD-PBE0": 1.26, "HISS": 1.4, "HSE06, relaxed": 1.13}, {"member": "cell 6, site 113 (Ga3)", "r²SCAN": 1.16, "HSE06": 1.21, "DD-PBE0": 1.29, "HISS": 1.42, "HSE06, relaxed": 1.22}, {"member": "cell 6, site 141 (Ga2Zn)", "r²SCAN": 1.26, "HSE06": 1.22, "DD-PBE0": 1.29, "HISS": 1.42, "HSE06, relaxed": 1.22}, {"member": "cell 6, site 142 (Ga3)", "HSE06": 1.08, "DD-PBE0": 1.16, "HISS": 1.31, "HSE06, relaxed": 1.09}, {"member": "cell 7, site 167 (Ga2Zn)", "r²SCAN": 1.15, "HSE06": 1.18, "DD-PBE0": 1.25, "HISS": 1.36, "HSE06, relaxed": 1.18}, {"member": "cell 7, site 72 (Ga3)", "r²SCAN": 1.25, "HSE06": 1.29, "DD-PBE0": 1.39, "HISS": 1.59, "HSE06, relaxed": 1.29}, {"member": "cell 7, site 93 (Ga3)", "r²SCAN": 1.07, "HSE06": 1.08, "DD-PBE0": 1.14, "HISS": 1.28, "HSE06, relaxed": 1.08}, {"member": "cell 8, site 132 (Ga3)", "r²SCAN": 1.41, "HSE06": 1.47, "DD-PBE0": 1.58, "HISS": 1.76, "HSE06, relaxed": 1.48}, {"member": "cell 8, site 133 (Ga3)", "r²SCAN": 1.72, "HSE06": 1.77, "DD-PBE0": 1.84, "HISS": 2.02, "HSE06, relaxed": 1.77}, {"member": "cell 8, site 161 (Ga2Zn)", "r²SCAN": 1.62, "HSE06": 1.63, "DD-PBE0": 1.71, "HISS": 1.83, "HSE06, relaxed": 1.63}]}, {"quantity": "the barrier of the lowest hop found at charge +1 (H moves among the metals), in eV", "methods_and_checks": ["Plane-wave PAW DFT, in periodic amorphous cells of about 72 metal atoms that a learned potential quenched and r²SCAN relaxed. r²SCAN found the structures, and the hybrids are single points there. DD-PBE0 has 1/ε∞ of exact exchange, and HISS is a double range-separated hybrid. \"HSE06, relaxed\" is no single point, but has each structure converged again in HSE06. At each charge DFT relaxed starting structures about the site, and for a full shell that stayed there a learned potential proposed more. The lowest form at the site was taken, which needn't be the lowest in the cell. Where hops were searched, it then settled, step by step, into any lower minimum that it reaches with its electrons kept, either over less than 0.2 eV or, if that minimum is no hop away, by a way no higher than its lowest hop. Values are for the settled form unless they say otherwise. Only forms with the H on metal were searched, and a hydroxyl beside trapped electrons may lie lower. Further electrons count as the defect's if a metal within 4.2 Å of the H has a good share of them, so their trap may be a new bond beside it. Some starts at −1 moved metals or an O by 1 to 3 Å to make room for one, and how fast such a form arises is unknown. The learned potential followed up only the first round of those starts, and only where that gave a new or lower form. A hop moves an O or H by over 1.5 Å to another site, or changes what an H is bonded to. It keeps any trapped electrons at every minimum and saddle on its way, and in r²SCAN has a barrier back of at least 0.15 eV. Its barrier is r²SCAN's highest saddle over the start, with no zero-point energy or correction for images. Where it has several, those within 0.1 eV of that one were tested too, and some lower ones, as where its prefactor is large. Its rate adds the waiting time over any of them that lengthens the wait by a quarter or more in some method. An untested one may still be the slowest. A rate is along that one way, and counts no time in any minimum but the start. A hop's end may fall further. A single hop may be undone, so these aren't the activation energies of diffusion. A hop is a site's lowest of its sort in r²SCAN, even where the defect would sooner ionise. A site has no value where none of that sort was converged, and may have none where its search suggests a lower one, so those that have one needn't be typical. Nor has it one in a method in which the hop is shallow, with a filled level at its start or a counted saddle over the conduction edge or within 0.3 eV of it. Against the RPA at the same structures, 36 barriers of defects with H were on average 12% lower in r²SCAN, and 7 to 8% in HSE06 and DD-PBE0, while HISS's scattered by 12%. For 24 of bare vacancies, the root mean square difference was 5% in HSE06 and DD-PBE0, 10% in r²SCAN and 14% in HISS. Converged again in cells eight times as large, in r²SCAN at the lower cutoff, 61 barriers moved by 0.10 eV (root mean square; 12% of their mean), and most where the defect rearranges the film widely. Nine more had saddles whose filled level lay over r²SCAN's conduction edge or within 0.3 eV of it, and at least four of those ionised. Even with their electrons kept at the defect, the nine fell by 25% on average (17% in HSE06 at those structures), and two by over 75%. We found no measured barrier or rate that is known to be this defect's, so these values are unchecked. Models of films' anneals and transistors' drift that were built on like calculations have missed their tests against measurements."], "members": [{"member": "cell 1, site 136 (Ga3)", "r²SCAN": 1.5, "HSE06": 1.44, "DD-PBE0": 1.4, "HISS": 1.32, "HSE06, relaxed": 1.45}, {"member": "cell 1, site 154 (Ga2Zn)", "r²SCAN": 2.6, "HSE06": 2.61, "DD-PBE0": 2.63, "HISS": 2.68, "HSE06, relaxed": 2.6}, {"member": "cell 2, site 115 (Ga3)", "r²SCAN": 1.75, "HSE06": 1.74, "DD-PBE0": 1.72, "HISS": 1.69, "HSE06, relaxed": 1.74}, {"member": "cell 2, site 161 (Ga3)", "note": "Its defect led to a lower form of the cell.", "r²SCAN": 1.49, "HSE06": 1.55, "DD-PBE0": 1.59, "HISS": 1.62, "HSE06, relaxed": 1.56}, {"member": "cell 3, site 145 (Ga3)", "r²SCAN": 1.4, "HSE06": 1.44, "DD-PBE0": 1.45, "HISS": 1.53, "HSE06, relaxed": 1.44}, {"member": "cell 3, site 162 (Ga3)", "r²SCAN": 1.29, "HSE06": 1.27, "DD-PBE0": 1.24, "HISS": 1.21, "HSE06, relaxed": 1.28}, {"member": "cell 3, site 92 (Ga3)", "r²SCAN": 2.02, "HSE06": 2.12, "DD-PBE0": 2.19, "HISS": 2.38, "HSE06, relaxed": 2.12}, {"member": "cell 4, site 130 (Ga3)", "r²SCAN": 1.53, "HSE06": 1.58, "DD-PBE0": 1.64, "HISS": 1.78, "HSE06, relaxed": 1.59}, {"member": "cell 4, site 165 (Ga3)", "r²SCAN": 0.33, "HSE06": 0.47, "DD-PBE0": 0.55, "HISS": 0.75, "HSE06, relaxed": 0.48}, {"member": "cell 4, site 169 (Ga3)", "note": "Its defect led to a lower form of the cell.", "r²SCAN": 1.3, "HSE06": 1.38, "DD-PBE0": 1.44, "HISS": 1.59, "HSE06, relaxed": 1.38}, {"member": "cell 5, site 133 (Ga2Zn)", "r²SCAN": 1.5, "HSE06": 1.46, "DD-PBE0": 1.44, "HISS": 1.39, "HSE06, relaxed": 1.47}, {"member": "cell 5, site 72 (Ga3)", "note": "Its H ends on the same metals.", "r²SCAN": 1.17, "HSE06": 1.19, "DD-PBE0": 1.23, "HISS": 1.29, "HSE06, relaxed": 1.19}, {"member": "cell 6, site 141 (Ga2Zn)", "r²SCAN": 1.6, "HSE06": 1.54, "DD-PBE0": 1.5, "HISS": 1.52, "HSE06, relaxed": 1.54}, {"member": "cell 6, site 142 (Ga3)", "r²SCAN": 2.09, "HSE06": 2.15, "DD-PBE0": 2.19, "HISS": 2.39, "HSE06, relaxed": 2.15}, {"member": "cell 7, site 167 (Ga2Zn)", "r²SCAN": 2.13, "HSE06": 2.25, "DD-PBE0": 2.3, "HISS": 2.5, "HSE06, relaxed": 2.24}, {"member": "cell 7, site 72 (Ga3)", "r²SCAN": 1.94, "HSE06": 2.0, "DD-PBE0": 2.09, "HISS": 2.32, "HSE06, relaxed": 2.0}, {"member": "cell 7, site 93 (Ga3)", "r²SCAN": 0.55, "HSE06": 0.53, "DD-PBE0": 0.52, "HISS": 0.54, "HSE06, relaxed": 0.53}, {"member": "cell 8, site 132 (Ga3)", "r²SCAN": 1.18, "HSE06": 1.22, "DD-PBE0": 1.24, "HISS": 1.31, "HSE06, relaxed": 1.22}], "agreement": {"margin": 0.05, "all methods": {"on_each_member's_sign": {"agree": 18, "disagree": 0}, "on_each_pair's_order": {"agree": 127, "disagree": 12, "too_close_to_tell": 14}}, "HSE06 against r²SCAN": {"on_each_member's_sign": {"agree": 18, "disagree": 0}, "on_each_pair's_order": {"agree": 138, "disagree": 0, "too_close_to_tell": 15}, "mean_difference": 0.0317, "mean_absolute_difference_as_percent_of_the_mean_size": 3.6, "mean_absolute_difference_in_changes_between_members_as_percent_of_their_mean_size": 11.3}, "DD-PBE0 against r²SCAN": {"on_each_member's_sign": {"agree": 18, "disagree": 0}, "on_each_pair's_order": {"agree": 132, "disagree": 2, "too_close_to_tell": 19}, "mean_difference": 0.055, "mean_absolute_difference_as_percent_of_the_mean_size": 6.3, "mean_absolute_difference_in_changes_between_members_as_percent_of_their_mean_size": 18.9}, "HISS against r²SCAN": {"on_each_member's_sign": {"agree": 18, "disagree": 0}, "on_each_pair's_order": {"agree": 127, "disagree": 12, "too_close_to_tell": 14}, "mean_difference": 0.136, "mean_absolute_difference_as_percent_of_the_mean_size": 12.7, "mean_absolute_difference_in_changes_between_members_as_percent_of_their_mean_size": 36.8}, "HSE06, relaxed against r²SCAN": {"on_each_member's_sign": {"agree": 18, "disagree": 0}, "on_each_pair's_order": {"agree": 138, "disagree": 0, "too_close_to_tell": 15}, "mean_difference": 0.0339, "mean_absolute_difference_as_percent_of_the_mean_size": 3.5, "mean_absolute_difference_in_changes_between_members_as_percent_of_their_mean_size": 11.1}}}, {"quantity": "the barrier of the lowest hop found at charge +1 (the O about the H rearrange), in eV", "methods_and_checks": ["Plane-wave PAW DFT, in periodic amorphous cells of about 72 metal atoms that a learned potential quenched and r²SCAN relaxed. r²SCAN found the structures, and the hybrids are single points there. DD-PBE0 has 1/ε∞ of exact exchange, and HISS is a double range-separated hybrid. \"HSE06, relaxed\" is no single point, but has each structure converged again in HSE06. At each charge DFT relaxed starting structures about the site, and for a full shell that stayed there a learned potential proposed more. The lowest form at the site was taken, which needn't be the lowest in the cell. Where hops were searched, it then settled, step by step, into any lower minimum that it reaches with its electrons kept, either over less than 0.2 eV or, if that minimum is no hop away, by a way no higher than its lowest hop. Values are for the settled form unless they say otherwise. Only forms with the H on metal were searched, and a hydroxyl beside trapped electrons may lie lower. Further electrons count as the defect's if a metal within 4.2 Å of the H has a good share of them, so their trap may be a new bond beside it. Some starts at −1 moved metals or an O by 1 to 3 Å to make room for one, and how fast such a form arises is unknown. The learned potential followed up only the first round of those starts, and only where that gave a new or lower form. A hop moves an O or H by over 1.5 Å to another site, or changes what an H is bonded to. It keeps any trapped electrons at every minimum and saddle on its way, and in r²SCAN has a barrier back of at least 0.15 eV. Its barrier is r²SCAN's highest saddle over the start, with no zero-point energy or correction for images. Where it has several, those within 0.1 eV of that one were tested too, and some lower ones, as where its prefactor is large. Its rate adds the waiting time over any of them that lengthens the wait by a quarter or more in some method. An untested one may still be the slowest. A rate is along that one way, and counts no time in any minimum but the start. A hop's end may fall further. A single hop may be undone, so these aren't the activation energies of diffusion. A hop is a site's lowest of its sort in r²SCAN, even where the defect would sooner ionise. A site has no value where none of that sort was converged, and may have none where its search suggests a lower one, so those that have one needn't be typical. Nor has it one in a method in which the hop is shallow, with a filled level at its start or a counted saddle over the conduction edge or within 0.3 eV of it. Against the RPA at the same structures, 36 barriers of defects with H were on average 12% lower in r²SCAN, and 7 to 8% in HSE06 and DD-PBE0, while HISS's scattered by 12%. For 24 of bare vacancies, the root mean square difference was 5% in HSE06 and DD-PBE0, 10% in r²SCAN and 14% in HISS. Converged again in cells eight times as large, in r²SCAN at the lower cutoff, 61 barriers moved by 0.10 eV (root mean square; 12% of their mean), and most where the defect rearranges the film widely. Nine more had saddles whose filled level lay over r²SCAN's conduction edge or within 0.3 eV of it, and at least four of those ionised. Even with their electrons kept at the defect, the nine fell by 25% on average (17% in HSE06 at those structures), and two by over 75%. We found no measured barrier or rate that is known to be this defect's, so these values are unchecked. Models of films' anneals and transistors' drift that were built on like calculations have missed their tests against measurements."], "members": [{"member": "cell 1, site 151 (Ga2Zn2)", "r²SCAN": 1.29, "HSE06": 1.36, "DD-PBE0": 1.39, "HISS": 1.45, "HSE06, relaxed": 1.36}, {"member": "cell 2, site 108 (Ga3)", "r²SCAN": 0.28, "HSE06": 0.31, "DD-PBE0": 0.32, "HISS": 0.37, "HSE06, relaxed": 0.32}, {"member": "cell 8, site 161 (Ga2Zn)", "r²SCAN": 0.61, "HSE06": 0.6, "DD-PBE0": 0.63, "HISS": 0.66, "HSE06, relaxed": 0.59}], "agreement": {"margin": 0.05, "all methods": {"on_each_member's_sign": {"agree": 3, "disagree": 0}, "on_each_pair's_order": {"agree": 3, "disagree": 0}}, "HSE06 against r²SCAN": {"on_each_member's_sign": {"agree": 3, "disagree": 0}, "on_each_pair's_order": {"agree": 3, "disagree": 0}, "mean_difference": 0.03, "mean_absolute_difference_as_percent_of_the_mean_size": 5.0, "mean_absolute_difference_in_changes_between_members_as_percent_of_their_mean_size": 7.9}, "DD-PBE0 against r²SCAN": {"on_each_member's_sign": {"agree": 3, "disagree": 0}, "on_each_pair's_order": {"agree": 3, "disagree": 0}, "mean_difference": 0.0533, "mean_absolute_difference_as_percent_of_the_mean_size": 7.3, "mean_absolute_difference_in_changes_between_members_as_percent_of_their_mean_size": 7.9}, "HISS against r²SCAN": {"on_each_member's_sign": {"agree": 3, "disagree": 0}, "on_each_pair's_order": {"agree": 3, "disagree": 0}, "mean_difference": 0.1, "mean_absolute_difference_as_percent_of_the_mean_size": 13.8, "mean_absolute_difference_in_changes_between_members_as_percent_of_their_mean_size": 10.9}, "HSE06, relaxed against r²SCAN": {"on_each_member's_sign": {"agree": 3, "disagree": 0}, "on_each_pair's_order": {"agree": 3, "disagree": 0}, "mean_difference": 0.03, "mean_absolute_difference_as_percent_of_the_mean_size": 6.0, "mean_absolute_difference_in_changes_between_members_as_percent_of_their_mean_size": 8.9}}}]}